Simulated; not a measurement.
{"formula": "Tl2PdI2Cl4", "space_group": "C2/m", "property": "orbital make-up of the electronic states", "method": {"name": "r²SCAN+rVV10, with Löwdin's projections of the states", "program": "our DFT code", "known_error": "In our tests on 61 crystals, our DFT code and VASP agreed within 0.05 eV on a centre and 1 point on a share nine times in ten, but another choice of orbitals often changes a share by 10 to 60% of itself, and typically moves a centre by 0.1 eV, or by 0.3 for an early metal's d and 0.7 for a metal's p."}, "notes": ["Our DFT code projects the states on free atoms' orbitals, made orthogonal by Löwdin's method, and our own script averages over energy, so counts and shares are approximate.", "A shell's centre is the mean energy of the middle 80% of its filled states, over all its element's atoms, and its marks are the means around their 10% and 90% points. Its count includes its share of the bonds, so a formally empty shell has one too.", "The shares of the highest filled and the lowest empty state are means over any states that are degenerate with them. Those within 0.3 eV can differ, since a flatter band nearby can outweigh that state.", "The rest of the states lies in shells that aren't named, such as most elements' outer s, or in no orbital, as between the atoms. Most metals' empty p shells aren't projected on, so their neighbours' counts and shares take in part of that weight.", "These states are calculated without spin–orbit coupling, which would split I 5p and Tl 6p."], "caution": "The crystal's structure or ground state is in some doubt; see the notes after the results.", "values": {"filled_shells": {"Tl 6s": {"electrons_per_atom": 2.0, "centre_eV": -3.85, "lower_mark_eV": -5.4, "upper_mark_eV": -1.2}, "Tl 6p": {"electrons_per_atom": 0.8, "centre_eV": null, "lower_mark_eV": null, "upper_mark_eV": -1.2}, "Pd 4d": {"electrons_per_atom": 8.7, "centre_eV": -2.96, "lower_mark_eV": -5.2, "upper_mark_eV": -1.0}, "I 5p": {"electrons_per_atom": 5.0, "centre_eV": -1.99, "lower_mark_eV": -4.7, "upper_mark_eV": -0.5}, "Cl 3p": {"electrons_per_atom": 5.4, "centre_eV": -2.78, "lower_mark_eV": -5.1, "upper_mark_eV": -1.1}}, "shares_within_0.3_eV_of_the_valence_band_top_percent": {"I 5p": 59, "Pd 4d": 23, "Cl 3p": 14, "Tl 6s": 1, "the rest": 4}, "shares_within_0.3_eV_of_the_conduction_band_bottom_percent": {"I 5p": 80, "Cl 3p": 10, "Pd 4d": 4, "Tl 6p": 1, "the rest": 6}, "shares_of_the_highest_filled_state_percent": {"I 5p": 53, "Pd 4d": 30, "Cl 3p": 12, "Tl 6s": 1, "the rest": 4}, "shares_of_the_lowest_empty_state_percent": {"I 5p": 85, "Cl 3p": 7, "Tl 6p": 1, "the rest": 7}}, "structure": {"cell": {"a": 11.119, "b": 7.118, "c": 8.761, "beta": 129.89}, "sites": [["Tl", "4i", 0.2543, 0, 0.7687], ["Pd", "2a", 0, 0, 0], ["I", "4i", 0.3335, 0, 0.3678], ["Cl", "8j", 0.0362, 0.2315, 0.8475]], "relaxed_in": "r²SCAN+rVV10", "starting_structure": "a calculated one, made by putting other elements into a structure from the Materials Project or the Crystallography Open Database and relaxing it with the learned potential PET-OMat"}, "ground_state": {"method": "r²SCAN+rVV10", "program": "our DFT code", "energy_above_hull_meV_per_atom": 15, "magnetic_order": "none"}, "notes_on_the_results": {"notes": ["Part of Tl 6p lies far down, among the s bands, which pull its lower mark down to −15.2 eV, and can pull its centre too, which comes out at −4.93 eV, so neither is given as a value.", "Energies are from the valence-band top, and states are counted down to −12 eV, or −17 for Tl 6s, Tl 6p, I 5p and Cl 3p. A shell may have gaps between its marks, so its centre is a mean and needn't be a level. Weight in a distant band can pull a mark far out, and the centre too.", "The remaining notes are on the crystal's structure and ground state.", "The crystal's relaxation moved far from the starting structure.", "In our tests on compounds of Rh, Ir, Pd, Pt or Au with oxygen or a halogen, so narrow a gap in r²SCAN+rVV10 was typically 45 to 65% narrower than HSE06's, which may itself be too wide."]}, "run_times": {"this_property": ["Our DFT code, r²SCAN+rVV10 single point with density of states (9 atoms, 6×6×6 k-mesh, 10×10×10 k-mesh for the density of states): 38 s on 16 vCPUs (Intel Xeon)."]}}